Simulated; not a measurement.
{"formula": "GaSbO3", "space_group": "Cc", "property": "refractive index and optical absorption", "method": {"name": "r²SCAN by independent particles, moved to HSE06's gap, without excitons, local fields, phonons or spin–orbit coupling", "program": "dft", "known_error": "In our tests on 54 crystals with direct gaps over 1.2 eV, it missed the refractive index measured below the gap by 3% on average, while Abbe numbers were about a quarter too high, and absorption near the edge was often only half the measured."}, "notes": ["If p, d or f levels of Sb form a band edge, spin–orbit coupling mixes them, which can brighten a weak or forbidden transition, though not one that parity forbids, and can shrink the spread between polarisations.", "The onsets share the error of HSE06's gap. In our tests on 31 oxides and halides of Zn, Cd, Ga, In, Ge, Sn or Sb, HSE06's gap was nearly always narrower than the measured one, by 0.55 eV on average.", "Coordinates of k are in the reciprocal axes of the conventional cell.", "The remaining notes are on the crystal's structure and ground state.", "The gap in r²SCAN is typically 20 to 30% too narrow, by our tests."], "values": {"refractive_index_at_long_wavelengths": 2.0, "electronic_permittivity": 4.0, "refractive_index_at_589_nm": 2.06, "refractive_index_at_589_nm_by_polarisation": {"along b": 2.03, "at 51° from a": 2.03, "at 29° from c": 2.11}, "birefringence_at_long_wavelengths": 0.074, "birefringence_at_589_nm": 0.082, "abbe_number": 24, "onset_of_direct_absorption_at_1_per_μm_eV": 4.33, "onset_above_band_gap_eV": 0.91, "onset_of_direct_absorption_at_10_per_μm_eV": 4.63, "direct_absorption_at_589_nm_per_μm": 0, "efficiency_of_an_ideal_solar_cell_0.5_μm_thick_by_direct_absorption_percent": 0.1}, "structure": {"cell": {"a": 10.311, "b": 5.577, "c": 5.549, "beta": 111.82}, "sites": [["Ga", "4a", 0, 0.1731, 0], ["Sb", "4a", 0.2072, 0.3154, 0.633], ["O", "4a", 0.0574, 0.085, 0.3465], ["O", "4a", 0.0766, 0.4371, 0.9093], ["O", "4a", 0.3078, 0.3545, 0.3731]], "relaxed_in": "r²SCAN", "starting_structure": "a calculated one from the Alexandria database"}, "ground_state": {"method": "r²SCAN", "program": "dft", "energy_above_hull_meV_per_atom": 67, "magnetic_order": "none"}, "notes_on_the_results": {"notes": ["Every transition is moved up by 0.72 eV, which makes the least direct gap 3.46 eV, as in HSE06. The band gap in HSE06 is 3.42 eV, and without phonons nothing is absorbed between the two.", "The transition across r²SCAN's least direct gap, at the zone-boundary point k = (1, 0, 0), is weak: its Kane energy 2|p|²/m is 0.03 eV, as a mean over polarisations. The first transition at that point whose mean Kane energy is 1 eV or more lies 0.89 eV higher.", "Direct absorption that is under 1 per μm, but can still matter in a thick piece, begins at the least direct gap of 3.46 eV.", "Some polarisation reaches 1 per μm at 4.25 eV, and at 4.48 eV all of them do, a spread of 0.23 eV. The first polarisation lies at 44° from a and the last at 11° from c, 56° apart.", "Up to 10 eV, the mean ε₂, smoothed by 0.1 eV, has peaks of 3.7 at 5.4 eV and 4.8 at 6.5 eV."]}, "run_times": {"this_property": ["HSE06 single point with band energies (10 atoms, 60 k-points, bands at 4 k-points): 18 s on 16 vCPUs (AMD EPYC).", "r²SCAN single point with independent-particle optics (10 atoms, 120 k-points, 60-point k-mesh for the optics, 78 bands, k·p interpolation between the k-points): 34 s on 4 vCPUs (AMD EPYC).", "r²SCAN single point with independent-particle optics (10 atoms, 120 k-points, 1 k-point for the optics, 17 empty bands): 19 s on 4 vCPUs (AMD EPYC).", "Together these used 8.3 vCPU-minutes."]}}